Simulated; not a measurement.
{"formula": "Fe6IrGe", "space_group": "R-3m", "property": "electric field gradients and quadrupole couplings", "method": {"name": "r²SCAN", "program": "dft", "known_error": "These runs use the DFT code's usual PAW data, as the ground state did."}, "notes": ["The gradients are for atoms at rest. Vzz is the tensor's principal value of largest size. A coupling is the size of eQVzz/h, for the isotope's tabulated quadrupole moment Q (Stone, IAEA, INDC(NDS)-0833, 2021). A site's number counts its element's sites in the structure's order.", "Spin–orbit coupling is left out, which can move the gradients at and beside Ir. In our tests it moved some heavy elements' by next to nothing, and Bi's in Bi₂Se₃ by over half.", "The gradients are those of the magnetic state, whose order, uneven filling of the orbitals or slight distortion can give a site a gradient or an asymmetry that the structure's symmetry forbids. Where it makes a site's atoms differ, the largest is given. An NQR line leaves out the hyperfine field of that order, which would split it.", "The remaining notes are on the crystal's structure and ground state.", "r²SCAN puts the magnetic metals Cr, Fe and Co too low in energy beside many of their compounds, so one that has been made can seem unstable, most of all where that element is among its competing phases.", "The magnetic orders were compared without spin–orbit coupling, which is strong on Ir, and can change which is lowest.", "r²SCAN can give a metal moments that are too large, or that the real one lacks, and can choose the wrong order."], "caution": "Some of these results are doubtful; see the notes after them.", "values": {"sites": {"Fe1": {"Vzz_1e21_V_per_m2": -2.45, "asymmetry": 0.0}, "Fe2": {"Vzz_1e21_V_per_m2": -0.07, "asymmetry": 0.0}, "Fe3": {"Vzz_1e21_V_per_m2": 4.01, "asymmetry": 0.0}, "Ir": {"Vzz_1e21_V_per_m2": -3.09, "asymmetry": 0.0, "Vzz_axis": "along c (towards a neighbouring Fe)", "isotope": "191Ir", "quadrupole_coupling_size_MHz": 60.9, "highest_NQR_line_MHz": 30.4}, "Ge": {"Vzz_1e21_V_per_m2": 0.96, "asymmetry": 0.0, "isotope": "73Ge", "quadrupole_coupling_size_MHz": 4.57, "highest_NQR_line_MHz": 0.762}}}, "structure": {"cell": {"a": 4.126, "c": 20.359}, "sites": [["Fe", "6c", 0, 0, 0.1247], ["Fe", "6c", 0, 0, 0.2476], ["Fe", "6c", 0, 0, 0.3749], ["Ir", "3a", 0, 0, 0], ["Ge", "3b", 0, 0, 0.5]], "relaxed_in": "r²SCAN", "starting_structure": "a calculated one from the Alexandria database"}, "ground_state": {"method": "r²SCAN", "program": "dft", "energy_above_hull_meV_per_atom": 38, "magnetic_order": "ferromagnetic"}, "notes_on_the_results": {"notes": ["By Löwdin's projections in the DFT code, Ir's d orbitals hold 8.12 electrons, and dxy + dx²−y² − (dxz + dyz)/2 − dz² is +0.01, with z along the axis of Vzz. These counts move charge from anions to cations, so they compare only between sites with like neighbours, and to about 0.03 electron. A positive imbalance makes Vzz more positive, but uneven p orbitals, which aren't counted, often outweigh it.", "The gradient at Ir is less sure than the known error says.", "At Fe1, Fe2, Fe3 and Ge, a coarser mesh of k-points may change the gradient by up to a quarter, or by 0.04 × 10²¹ V/m² where it is small."]}, "run_times": {"this_property": ["r²SCAN single point with electric field gradients (8 atoms, 4,000 k-points, spin-polarised): 99 s on 16 vCPUs (Intel Xeon).", "r²SCAN single point with electric field gradients on a coarser k-mesh as a check (8 atoms, 2,048 k-points, spin-polarised): 5.4 min on 4 vCPUs (Intel Xeon).", "r²SCAN single point (8 atoms, 864 k-points, spin-polarised): 1.8 min on 4 vCPUs (Intel Xeon).", "Together these used 55 vCPU-minutes."]}}